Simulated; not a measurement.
{"formula": "YbMgGa4", "space_group": "P-6m2", "property": "Seebeck coefficient against doping and temperature", "of": {"carriers": "electrons"}, "method": {"name": "Boltzmann equation at a constant relaxation time, on HSE06's bands with spin–orbit coupling, as our own script fitted them to its levels and r²SCAN's", "program": "The DFT code and BoltzTraP2 26.3.1", "known_error": "In our tests on five undoped semimetals at 300 K, it had the wrong sign in two, and missed the measured coefficients by 8 to 79 μV/K, while it gave another, Fe₂VAl, a false gap of about 1 eV. In later tests with the DFT code on ScAs and WSi₂, whose bands overlap by over 1 eV, it had the right signs, and missed their small coefficients by up to 7 μV/K. Our only test on a doped crystal whose bands overlap by over 0.1 eV in r²SCAN was Cu₃SbSe₄, which is really a semiconductor, and there it missed measured coefficients by up to 370 μV/K."}, "notes": ["Each mass is that of one parabolic band with as many electrons and the same conductivity or Seebeck coefficient. Those are of the electrons alone, and count the undoped crystal's own among them.", "The values without an axis are for grains of all orientations side by side.", "While one sign of carrier conducts, the coefficient depends on how the relaxation time changes with energy, and not on its length. The second set of values has scattering in proportion to the density of states, which in doped crystals missed measurements by more, nearly always falling short, and sometimes had the wrong sign. Among undoped semimetals it had the measured sign in CoSi, NbP, NbAs, TaAs and ScAs, but on r²SCAN's bands not in Fe₂VAl.", "Doping only moves the Fermi level in the static crystal's bands, which is crude at 10²¹ per cm³. Phonon drag and polarons are left out, and whether the crystal can be so doped or so heated isn't calculated.", "The remaining notes are on the crystal's structure and ground state.", "r²SCAN binds trivalent Yb too weakly, by about 0.6 eV for each Yb atom beyond its usual error, and divalent YbCl₂ by 0.4, in our tests against measurement. It also puts Yb's filled 4f levels too high, which narrows the gap of a compound of divalent Yb or closes it."], "caution": "Some of these results are doubtful; see the notes after them.", "values": {"net_doping_per_cm3": [1e+18, 1e+19, 1e+20, 1e+21], "seebeck_coefficient_microvolt_per_K": {"300 K": [-10, -10, -9, -8], "600 K": [-17, -17, -17, -16], "900 K": [-22, -22, -22, -22]}, "seebeck_coefficient_with_scattering_by_density_of_states_microvolt_per_K": {"300 K": [3, 2, 0, -8], "600 K": [17, 17, 13, -11], "900 K": [19, 19, 17, -7]}, "seebeck_coefficient_by_axis_microvolt_per_K": {"a": {"300 K": [-13, -13, -13, -10], "600 K": [-23, -23, -23, -21], "900 K": [-30, -30, -30, -30]}, "c": {"300 K": [5, 5, 6, 9], "600 K": [10, 10, 11, 15], "900 K": [15, 15, 16, 20]}}, "conductivity_over_relaxation_time_1e18_per_ohm_m_s": {"300 K": [290, 290, 300, 330], "600 K": [290, 290, 300, 330], "900 K": [290, 290, 300, 330]}, "conductivity_over_relaxation_time_by_axis_1e18_per_ohm_m_s": {"a": {"300 K": [360, 360, 370, 430], "600 K": [360, 360, 360, 430], "900 K": [360, 360, 370, 430]}, "c": {"300 K": [160, 160, 160, 140], "600 K": [160, 160, 160, 140], "900 K": [160, 160, 160, 140]}}, "undoped_seebeck_coefficient_microvolt_per_K": {"300 K": -10, "600 K": -17, "900 K": -22}, "undoped_seebeck_coefficient_with_scattering_by_density_of_states_microvolt_per_K": {"300 K": 3, "600 K": 17, "900 K": 19}, "undoped_seebeck_coefficient_by_axis_microvolt_per_K": {"a": {"300 K": -13, "600 K": -23, "900 K": -30}, "c": {"300 K": 5, "600 K": 10, "900 K": 15}}, "undoped_conductivity_over_relaxation_time_1e18_per_ohm_m_s": {"300 K": 290, "600 K": 290, "900 K": 290}, "undoped_conductivity_over_relaxation_time_by_axis_1e18_per_ohm_m_s": {"a": {"300 K": 360, "600 K": 360, "900 K": 360}, "c": {"300 K": 160, "600 K": 160, "900 K": 160}}, "undoped_carriers_of_each_sign_per_cm3": {"300 K": 1.1e+21, "600 K": 1.1e+21, "900 K": 1.2e+21}, "fermi_level_above_the_conduction_band_bottom_eV": {"300 K": [0.45, 0.45, 0.46, 0.56], "600 K": [0.44, 0.44, 0.45, 0.56], "900 K": [0.43, 0.44, 0.45, 0.56]}, "conductivity_mass_in_electron_masses": {"300 K": [0.25, 0.25, 0.25, 0.27], "600 K": [0.25, 0.25, 0.25, 0.27], "900 K": [0.25, 0.25, 0.26, 0.27]}, "seebeck_mass_in_electron_masses": {"300 K": [1.3, 1.3, 1.3, 1.2], "600 K": [1.2, 1.2, 1.2, 1.2], "900 K": [1.2, 1.2, 1.2, 1.2]}, "highest_power_factor_over_relaxation_time_1e10_W_per_m_K2_s": {"300 K": 2.7, "600 K": 8.4, "900 K": 17}, "doping_at_that_power_factor_per_cm3": {"300 K": 1e+17, "600 K": 5e+20, "900 K": 1e+21}, "seebeck_coefficient_at_that_power_factor_microvolt_per_K": {"300 K": -10, "600 K": -16, "900 K": -22}, "overlap_of_these_bands_eV": 1.61}, "structure": {"cell": {"a": 4.352, "c": 6.931}, "sites": [["Yb", "1a", 0, 0, 0], ["Mg", "1b", 0, 0, 0.5], ["Ga", "2h", "1/3", "2/3", 0.2118], ["Ga", "2i", "2/3", "1/3", 0.3027]], "relaxed_in": "r²SCAN", "starting_structure": "a calculated one from the Open Quantum Materials Database"}, "ground_state": {"method": "r²SCAN", "program": "dft", "energy_above_hull_meV_per_atom": 0, "magnetic_order": "none"}, "notes_on_the_results": {"notes": ["The bands are r²SCAN's, corrected by a fit to HSE06's own levels at 57 k-points. Near the edges the fit misses a point that is left out of it by about 20 meV, on average.", "The bands have an overlap of 1.61 eV, against an overlap of 1.15 eV in r²SCAN with spin–orbit coupling. A narrow gap or an overlap can change much with the method, and these results with it. HSE06 was made self-consistent on a thin k-mesh, which can widen a narrow gap by about 0.05 eV. HSE06 places f bands only roughly, so these results would be unreliable if the narrow f bands of Yb lay near a band edge, which this calculation doesn't tell.", "Within 0.3 eV of their bottom, the conduction bands have minima at M (3 valleys). Valleys with a barrier of under 15 meV between them count as one.", "BoltzTraP2 interpolated the bands from 767 k-points that symmetry leaves distinct, and misses further points in and around the overlap by about 11 meV.", "If the real crystal has a gap, even HSE06 may leave it too narrow or closed, since the structure was relaxed without one, which can move the bonds that set it.", "The undoped crystal's own electrons and holes change the coefficient by 10 μV/K or more up to 10²¹ per cm³ at 300 K, up to 10²¹ at 600 K and up to 10²¹ at 900 K, and the second set's often at heavier doping and lower temperature too. Those values hang on the overlap, and on giving electrons and holes the same relaxation time.", "The undoped values hang on the overlap, and the coefficient above all on the assumption that electrons and holes have the same relaxation time. At 300, 600 and 900 K the two sets disagree even in its sign, so the bands alone don't settle it.", "The highest power factor is sought among the dopings of 10¹⁷ to 10²¹ per cm³ that give the coefficient the carriers' own sign, and leave the Fermi level within 0.5 eV of the overlap. At 300 and 900 K it is still rising at one of those limits. At 300, 600 and 900 K its coefficient is under 100 μV/K in size, so the carriers' own conduction of heat would leave a poor thermoelectric."]}, "run_times": {"this_property": ["r²SCAN+SOC single point with band energies, 10 runs (6 atoms, 600 k-points): from 11 s (bands at 8 k-points) to 33 s (bands at 155 k-points) on 16 vCPUs (AMD EPYC), summing to 3.7 min.", "Gaussian-process model of a hybrid's correction to the bands, 4 runs: 2 to 3 s each on 4 vCPUs (AMD EPYC), summing to 10 s.", "HSE06+SOC single point with band energies, 3 runs (6 atoms, 48 k-points, light settings): from 4.5 min (bands at 15 k-points) to 5.7 min (bands at 19 k-points) on 16 vCPUs (AMD EPYC), summing to 16 min.", "BoltzTraP2, band interpolation and Boltzmann transport (6 atoms, 26 bands, 767 irreducible k-points): 84 s on 4 vCPUs (AMD EPYC).", "BoltzTraP2, band interpolation and search for valleys (6 atoms, 26 bands, 767 irreducible k-points): 55 s on 4 vCPUs (AMD EPYC).", "Together these used 5.3 vCPU-hours."]}}